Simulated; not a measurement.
{"formula": "Ho2CrS4", "space_group": "Pca2_1", "property": "electric field gradients and quadrupole couplings", "method": {"name": "r²SCAN", "program": "our DFT code", "known_error": "In our tests on 74 crystals, none a known magnet or with a U, 83 quadrupole couplings lay typically 10% from the measured ones, but small ones can be far off, and in four salts with nearly degenerate d orbitals Fe's Mössbauer splittings were mostly 1.6 to 3 times too large."}, "notes": ["The gradients are for atoms at rest. Vzz is the tensor's principal value of largest size. A coupling is the size of eQVzz/h, for the isotope's tabulated quadrupole moment Q (Stone, IAEA, INDC(NDS)-0833, 2021). A site's number counts its element's sites in the structure's order.", "The gradients are those of the magnetic state, whose order, uneven filling of the orbitals or slight distortion can give a site a gradient or an asymmetry that the structure's symmetry forbids. Where it makes a site's atoms differ, the largest is given. An NQR line leaves out the hyperfine field of that order, which would split it.", "Any hyperfine field from the 4f moments of Ho is left out.", "The remaining notes are on the crystal's structure and ground state.", "Ho is calculated as trivalent, with its 4f electrons held in the core, so their moment and levels are left out. Its PAW file is pslibrary's, regenerated with an added f projector that was set by agreement with VASP.", "r²SCAN can choose the wrong magnetic order, or give one to a crystal that really has none.", "r²SCAN puts the magnetic metals Cr, Fe and Co too low in energy beside many of their compounds, so this crystal's energy above the hull may be too high."], "caution": "Some of these results are doubtful; see the notes after them.", "values": {"sites": {"Ho1": {"Vzz_1e21_V_per_m2": null}, "Ho2": {"Vzz_1e21_V_per_m2": null}, "Ho3": {"Vzz_1e21_V_per_m2": null}, "Ho4": {"Vzz_1e21_V_per_m2": null}, "Cr1": {"Vzz_1e21_V_per_m2": 2.04, "asymmetry": 0.63, "isotope": "53Cr", "quadrupole_coupling_size_MHz": 7.41, "highest_NQR_line_MHz": 3.94}, "Cr2": {"Vzz_1e21_V_per_m2": 2.04, "asymmetry": 0.67, "isotope": "53Cr", "quadrupole_coupling_size_MHz": 7.41, "highest_NQR_line_MHz": 3.97}, "S1": {"Vzz_1e21_V_per_m2": -4.48, "asymmetry": 0.73, "Vzz_axis": "towards a neighbouring Ho", "isotope": "33S", "quadrupole_coupling_size_MHz": 7.51, "highest_NQR_line_MHz": 4.08}, "S2": {"Vzz_1e21_V_per_m2": -3.69, "asymmetry": 0.87, "Vzz_axis": "towards a neighbouring Ho", "isotope": "33S", "quadrupole_coupling_size_MHz": 6.2, "highest_NQR_line_MHz": 3.47}, "S3": {"Vzz_1e21_V_per_m2": -1.75, "asymmetry": 0.98, "isotope": "33S", "quadrupole_coupling_size_MHz": 2.93, "highest_NQR_line_MHz": 1.68}, "S4": {"Vzz_1e21_V_per_m2": -1.94, "asymmetry": 0.72, "Vzz_axis": "at 73° to its shortest bond (to Cr)", "isotope": "33S", "quadrupole_coupling_size_MHz": 3.26, "highest_NQR_line_MHz": 1.76}, "S5": {"Vzz_1e21_V_per_m2": 2.02, "asymmetry": 0.74, "Vzz_axis": "at 19° to its shortest bond (to Cr)", "isotope": "33S", "quadrupole_coupling_size_MHz": 3.38, "highest_NQR_line_MHz": 1.84}, "S6": {"Vzz_1e21_V_per_m2": 3.62, "asymmetry": 0.18, "Vzz_axis": "at 15° to its shortest bond (to Cr)", "isotope": "33S", "quadrupole_coupling_size_MHz": 6.07, "highest_NQR_line_MHz": 3.05}, "S7": {"Vzz_1e21_V_per_m2": 4.96, "asymmetry": 0.33, "Vzz_axis": "towards a neighbouring Cr", "isotope": "33S", "quadrupole_coupling_size_MHz": 8.32, "highest_NQR_line_MHz": 4.23}, "S8": {"Vzz_1e21_V_per_m2": 4.64, "asymmetry": 0.37, "Vzz_axis": "towards a neighbouring Cr", "isotope": "33S", "quadrupole_coupling_size_MHz": 7.78, "highest_NQR_line_MHz": 3.98}}}, "structure": {"cell": {"a": 12.547, "b": 7.486, "c": 12.506}, "sites": [["Ho", "4a", 0.1078, 0.1127, 0], ["Ho", "4a", 0.1283, 0.6142, 0.3607], ["Ho", "4a", 0.1352, 0.3641, 0.6925], ["Ho", "4a", 0.1345, 0.8642, 0.6958], ["Cr", "4a", 0.1104, 0.614, 0.9927], ["Cr", "4a", 0.1271, 0.116, 0.3638], ["S", "4a", 0.0084, 0.1158, 0.8079], ["S", "4a", 0.028, 0.6142, 0.5551], ["S", "4a", 0.0274, 0.6168, 0.8172], ["S", "4a", 0.0519, 0.1162, 0.5472], ["S", "4a", 0.2091, 0.1129, 0.188], ["S", "4a", 0.2112, 0.6149, 0.1631], ["S", "4a", 0.2251, 0.853, 0.9149], ["S", "4a", 0.2393, 0.3496, 0.908]], "relaxed_in": "r²SCAN", "starting_structure": "a calculated one from the Materials Project"}, "ground_state": {"method": "r²SCAN", "program": "our DFT code", "energy_above_hull_meV_per_atom": 24, "magnetic_order_without_4f_moments": "antiferromagnetic"}, "notes_on_the_results": {"notes": ["In 10²¹ V/m², Vzz comes out as −4.16 (asymmetry 0.81) at Ho1, −4.1 (asymmetry 0.77) at Ho2, +12.3 (asymmetry 0.94) at Ho3 and −11.8 (asymmetry 0.99) at Ho4. That isn't given as a value, since the 4f electrons are frozen as a round shell, which leaves out their own gradient.", "By Löwdin's projections, S1's p orbital along the axis of Vzz holds 1.65 electrons, and the two across it 1.58 each on average; S7's p orbital along the axis of Vzz holds 1.56 electrons, and the two across it 1.63 each on average; S8's p orbital along the axis of Vzz holds 1.56 electrons, and the two across it 1.63 each on average. These counts move charge from anions to cations, so they compare only between sites with like neighbours, and to about 0.03 electron. In our tests an imbalance of under 0.2 electron followed the gradient poorly.", "Where the asymmetry is near 1, Vzz's sign and axis say little.", "The remaining notes are on the crystal's structure and ground state.", "Without a U, the gap in r²SCAN of a compound with moments on an open d shell can be several times too narrow."]}, "run_times": {"this_property": ["Our DFT code, r²SCAN single point with electric field gradients (56 atoms, 45 k-points, spin-polarised): 3.6 min on 16 vCPUs (AMD EPYC).", "Our DFT code, r²SCAN single point (56 atoms, 45 k-points, spin-polarised): 7.4 min on 16 vCPUs (AMD EPYC).", "Together these used 2.9 vCPU-hours."]}}